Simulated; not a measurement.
{"formula": "Hf4AsTe5", "space_group": "C2/m", "property": "Bader charges", "method": {"name": "r²SCAN+rVV10, with Bader's analysis of the density", "program": "our DFT code", "known_error": "In our tests on over 100 crystals, our DFT code's and VASP's mean charges of an element differed by 0.01 e in the median, and by about 0.3 e at most, in perchlorates, where our DFT code's match a calculation with all the electrons."}, "notes": ["Sites are numbered by element in the order of the structure's list, and are given only where an element's atoms differ by 0.05 e or more.", "A Bader charge is not an oxidation state: in a salt it's usually smaller, and in an alloy it also counts how the atoms share the space.", "Our own script averages the atoms' charges, and gives any maximum of the density on a bond between two like atoms of a non-metal or metalloid to those atoms.", "Electrons between the atoms, as in an electride, count as an atom's unless the density has a maximum there.", "The values leave out spin–orbit coupling."], "values": {"mean_charges_e": {"Hf": 1.7, "As": -1.94, "Te": -0.97}, "charges_of_unlike_sites_e": {"Te1": -1.02, "Te2": -1.02, "Te3": -0.9}, "mean_basin_volumes_Å3": {"Hf": 14.9, "As": 25.7, "Te": 36.0}}, "structure": {"cell": {"a": 17.416, "b": 3.895, "c": 8.012, "beta": 102.37}, "sites": [["Hf", "4i", 0.1534, 0, 0.0741], ["Hf", "4i", 0.5, 0, 0.2245], ["As", "2a", 0, 0, 0], ["Te", "2c", 0, 0, 0.5], ["Te", "4i", 0.3291, 0, 0.1827], ["Te", "4i", 0.3336, 0, 0.6606]], "relaxed_in": "r²SCAN+rVV10", "starting_structure": "a calculated one from the Alexandria database"}, "ground_state": {"method": "r²SCAN+rVV10", "program": "our DFT code", "energy_above_hull_meV_per_atom": 40, "magnetic_order": "none"}, "run_times": {"this_property": ["Our DFT code, r²SCAN+rVV10 single point with Bader charges (10 atoms, 405 k-points): 19 s on 16 vCPUs (AMD EPYC)."]}}